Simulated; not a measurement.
{"formula": "CuNiF5", "space_group": "Immm", "property": "magnetic ground state among collinear orders", "method": {"name": "r²SCAN+U (U = 3 eV on Cu and 2.4 eV on Ni)", "program": "dft", "known_error": "On oxides and halides with a U in our tests, it told rightly whether a magnet has a net moment or is an antiferromagnet in 158 of 184, missed measured ordered moments by 0.3 μB on average, and gave an order to 10 of 11 that really have none. Its competing phases and elements may have used any of our builds. Put on one zero, their energies agreed within 0.13 meV per atom in nine of ten, but about one magnetic run in fifty ended in another state."}, "notes": ["The moments are spins alone, and a site's is that within a sphere whose radius is about 0.4 of its atom's shortest bond.", "A label such as F2 counts that element's sites, in the structure's order.", "In our tests on five chlorides and bromides, the gap in r²SCAN with a U was up to 1.5 eV too narrow. We have tested no fluoride, whose gap may be several eV too narrow.", "Where Cu is beyond divalent, the gap and the moments can be false: r²SCAN with a U gave both to LaCuO₃, whose films are paramagnetic metals (Wang et al., arXiv:2504.07369, 2025)."], "caution": "Some of these results are doubtful; see the notes after them.", "values": {"magnetic_order": "antiferromagnetic", "kind_of_order_is_decided_in_this_method": true, "net_moment_μB_per_formula_unit": 0.0, "site_moments_μB": {"Cu": [1.18, -1.18], "Ni": [1.68, -1.68], "F2": [0.11, -0.11], "F3": [0.09, -0.09]}, "list_of_orders": [{"order": "the ground state's order (spins opposed in half of the Cu–Ni pairs at 3.58 Å, all of the Cu–Cu pairs at 3.64 Å, all of the Cu–Ni pairs at 3.78 Å and all of the Cu–Cu pairs at 6.17 Å)", "energy_meV_per_magnetic_atom": -197}, {"order": "spins opposed in half of the Cu–Ni pairs at 3.58 Å, all of the Cu–Cu pairs at 3.64 Å, all of the Cu–Ni pairs at 3.78 Å and none of the Cu–Cu pairs at 6.17 Å", "energy_meV_per_magnetic_atom": -193}, {"order": "spins opposed in half of the Cu–Ni pairs at 3.58 Å, all of the Cu–Cu pairs at 3.64 Å, half of the Cu–Ni pairs at 3.78 Å and none of the Cu–Cu pairs at 6.17 Å", "energy_meV_per_magnetic_atom": -150}, {"order": "Cu opposed to Ni (spins opposed in all of the Cu–Ni pairs at 3.58 Å, none of the Cu–Cu pairs at 3.64 Å, all of the Cu–Ni pairs at 3.78 Å and none of the Cu–Cu pairs at 6.17 Å)", "energy_meV_per_magnetic_atom": -114}, {"order": "parallel spins", "energy_meV_per_magnetic_atom": 0}]}, "structure": {"cell": {"a": 3.608, "b": 6.169, "c": 7.53}, "sites": [["Cu", "2a", 0, 0, 0], ["Ni", "2c", 0.5, 0.5, 0], ["F", "2b", 0, 0.5, 0.5], ["F", "4g", 0, 0.3079, 0], ["F", "4i", 0, 0, 0.2493]], "relaxed_in": "r²SCAN+U (U = 3 eV on Cu and 2.4 eV on Ni)", "starting_structure": "a calculated one from the Alexandria database"}, "ground_state": {"method": "r²SCAN+U", "program": "dft", "energy_above_hull_meV_per_atom": 76}, "notes_on_the_results": {"notes": ["By their coarse meshes of k-points, the list's energies can be several meV off.", "Spins are opposed in half of the Cu–Ni pairs at 3.57 Å and in all of the Cu–Cu pairs at 3.61 Å. The pairs that F bridges at over 140° are Cu–F–Cu at 3.61 Å (180°), all opposed; and Cu–F–Ni at 3.77 Å (180°), all opposed.", "This is the lowest state found from 11 collinear starts. The list's distances and energies, per Cu or Ni atom, are from rougher runs with fewer k-points, on the structure relaxed from parallel spins. With the two compared states relaxed and with the full k-points, this state lies 204 meV per Cu or Ni atom below parallel spins. The list leaves out further states, from −105 up. In the list, the state at 0 is a metal.", "In its magnetic order, a distortion strains the crystal by up to 0.3% and shifts atoms by up to 0.02 Å, which is averaged out in the structure that is given. Before that averaging, Ni has 6 F (2 at 1.89, 2 at 2.14 and 2 at 2.18 Å)."]}}